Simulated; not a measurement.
{"formula": "ZnInON", "space_group": "Pmc2_1", "property": "spin–orbit splittings at the band edges", "method": {"name": "r²SCAN with spin–orbit coupling", "program": "dft", "known_error": "In our tests on 11 semiconductors with no atom heavier than tellurium, r²SCAN's split-off energies were typically 5% under the measured ones (in Carrier and Wei, arXiv:cond-mat/0403409), while its gaps are usually too narrow, and its spin splittings have had only one test against measurement (Sakano et al., arXiv:1205.3005)."}, "notes": ["The bands, and so the gap, were made self-consistent with spin–orbit coupling, with no atom moved.", "Coordinates of k are in the reciprocal axes of the conventional cell.", "The remaining notes are on the crystal's structure and ground state.", "The gap of an oxide of Zn, Cd, In or tetravalent Sn in r²SCAN is often half the real one."], "caution": "Some of these results are doubtful; see the notes after them.", "structure": {"cell": {"a": 3.453, "b": 5.809, "c": 5.452}, "sites": [["Zn", "2a", 0, 0.1772, 0], ["In", "2b", 0.5, 0.332, 0.4863], ["O", "2a", 0, 0.1568, 0.619], ["N", "2b", 0.5, 0.3168, 0.0973]], "relaxed_in": "r²SCAN", "starting_structure": "a calculated one from the Open Quantum Materials Database"}, "values": {"r²SCAN_gap_without_the_coupling_eV": 0.2, "r²SCAN_gap_with_the_coupling_eV": 0.2, "valence_top_at": "near k = (0, 0.25, 0)", "conduction_bottom_at": "Γ", "valence_spin_splitting_meV": 8, "conduction_spin_splitting_meV": 0, "conduction_spin_splitting_coefficient_α_eV_Å": 0.09}, "ground_state": {"method": "r²SCAN", "program": "dft", "energy_above_hull_meV_per_atom": 51, "magnetic_order": "none"}, "notes_on_the_results": {"notes": ["r²SCAN's gap with the coupling, 0.20 eV, is well under HSE06's with spin–orbit coupling, 1.09, which can make the spin splittings many times too large.", "Without the coupling, neither edge is a threefold level that lies clear of the other bands, so no split-off energy is given.", "Spins at the valence edge: the band's two branches lie 7.7 meV apart. The edge is a valley away from the k-points at which time reversal makes them meet, so it has no linear coefficient.", "Spins at the conduction edge: the band's two branches lie within 1 meV of each other. Near Γ they part by 2αk, with a linear coefficient α of 0.09 eV Å along [0 1 0] and next to nothing across it. The spins keep mostly to one axis, along [1 0 0]. Their component along it makes up 95% of their squared length, with each direction of k weighted by its splitting squared. Rashba's pattern makes up 28% of the spins' squared length, with the same weights."]}, "run_times": {"this_property": ["r²SCAN+SOC single point with band energies (8 atoms, 144 k-points, with a search for the band edges over many further k-points): 19 s on 16 vCPUs (AMD EPYC)."]}}